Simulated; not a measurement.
{"formula": "TaPtAl", "space_group": "F-43m", "property": "infrared spectrum", "method": {"name": "r²SCAN, from the harmonic vibrations at Γ and the Born charges", "program": "dft", "known_error": "In our tests of r²SCAN on 200 measured infrared and Raman lines of 41 crystals, half of the frequencies were within 1.6% and nine in ten within 7%, soft ones worst, but no intensity was compared with a measurement."}, "notes": ["By symmetry, the optical modes are 2T2, seen in both Raman and infrared spectra.", "The lines are at their harmonic, transverse frequencies. Stability away from Γ wasn't calculated. Intensities are areas, averaged over directions and for a mole of the formula as it's written. A relative one has the largest as 100. Only the main shares of the kinetic energy are given.", "The values leave out spin–orbit coupling.", "The remaining notes are on the crystal's structure and ground state.", "In an intermetallic compound, boride, carbide or silicide of a transition metal, the gap in r²SCAN can be too wide as well as too narrow.", "With spin–orbit coupling a gap in r²SCAN is usually too narrow, so it needn't be nearer the real one than the gap without."], "values": {"infrared_active_lines": 2, "strongest_line_cm-1": 182, "its_intensity_km_per_mol": 602, "total_intensity_km_per_mol": 786, "highest_polar_longitudinal_frequency_cm-1": 296, "lines": [{"frequency_cm-1": 182, "symmetry": "T2", "relative_intensity": 100, "raman_active": true, "kinetic_energy": "Ta 54%, Pt 45%"}, {"frequency_cm-1": 290, "symmetry": "T2", "relative_intensity": 31, "raman_active": true, "kinetic_energy": "Al 93%"}]}, "structure": {"cell": {"a": 6.035}, "sites": [["Ta", "4a", 0, 0, 0], ["Pt", "4c", 0.25, 0.25, 0.25], ["Al", "4b", 0.5, 0.5, 0.5]], "relaxed_in": "r²SCAN", "starting_structure": "a calculated one from the Alexandria database"}, "ground_state": {"method": "r²SCAN", "program": "dft", "energy_above_hull_meV_per_atom": 26, "magnetic_order": "none"}, "notes_on_the_results": {"notes": ["The Born charges, as means over directions and each element's atoms, are 4.09 for Ta, −5.14 for Pt and 1.05 for Al. A flat surface's strongest phonon polariton, at which the permittivity is −1, lies at 204 cm⁻¹."]}, "run_times": {"this_property": ["r²SCAN DFPT Γ-point phonons, permittivity and Born charges with their ground state (3 atoms, 432 k-points, 19×19×19 k-mesh for the density and further k-points of its own for the field's response): 1.9 min on 4 vCPUs (AMD EPYC)."]}}